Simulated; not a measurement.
{"formula": "KAg2SbBr8", "space_group": "P-1", "property": "Bader charges", "method": {"name": "r²SCAN+rVV10, with Bader's analysis of the density", "program": "our DFT code", "known_error": "In our tests on over 100 crystals, our DFT code's and VASP's mean charges of an element differed by 0.01 e in the median, and by about 0.3 e at most, in perchlorates, where our DFT code's match a calculation with all the electrons."}, "notes": ["Sites are numbered by element in the order of the structure's list, and are given only where an element's atoms differ by 0.05 e or more.", "A Bader charge is not an oxidation state: in a salt it's usually smaller, and in an alloy it also counts how the atoms share the space.", "Our own script averages the atoms' charges, and gives any maximum of the density on a bond between two like atoms of a non-metal or metalloid to those atoms.", "Electrons between the atoms, as in an electride, count as an atom's unless the density has a maximum there.", "The values leave out spin–orbit coupling."], "caution": "The crystal's structure or ground state is in some doubt; see the notes after the results.", "structure": {"cell": {"a": 6.675, "b": 6.896, "c": 8.79, "alpha": 95.79, "beta": 113.58, "gamma": 91.44}, "sites": [["K", "1a", 0, 0, 0], ["Ag", "2i", 0.3144, 0.3709, 0.78], ["Sb", "1f", 0.5, 0, 0.5], ["Br", "2i", 0.1127, 0.7961, 0.3448], ["Br", "2i", 0.2598, 0.507, 0.0409], ["Br", "2i", 0.2747, 0.3255, 0.4682], ["Br", "2i", 0.4633, -0.0412, 0.7908]], "relaxed_in": "r²SCAN+rVV10", "starting_structure": "a calculated one from the Alexandria database"}, "values": {"mean_charges_e": {"K": 0.87, "Ag": 0.58, "Sb": 1.55, "Br": -0.45}, "charges_of_unlike_sites_e": {"Br1": -0.45, "Br2": -0.4, "Br3": -0.42, "Br4": -0.52}, "mean_basin_volumes_Å3": {"K": 23.3, "Ag": 21.7, "Sb": 17.8, "Br": 35.2}}, "ground_state": {"method": "r²SCAN+rVV10", "program": "our DFT code", "energy_above_hull_meV_per_atom": 62, "magnetic_order": "none"}, "notes_on_the_results": {"notes": ["The remaining notes are on the crystal's structure and ground state.", "The crystal's relaxation moved far from the starting structure.", "In our runs, under 1% of the halogen-rich crystals that began from a measured structure were metals without moments. So the real crystal may distort, split its valences or take moments, and have a gap, though HSE06 seldom opened one in such a metal's own structure."]}, "run_times": {"this_property": ["Our DFT code, r²SCAN+rVV10 single point with Bader charges (12 atoms, 280 k-points): 21 s on 16 vCPUs (Intel Xeon)."]}}